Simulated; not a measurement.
{"material": "amorphous Zr₀.₆Tm₀.₄O₁.₅₄N₀.₁₇ on Si", "family": "amorphous insulators on silicon, germanium and other cubic channels", "design": {"channel": "Si", "host": "Zr", "guest": "Tm", "share": 0.4, "nitrogen": 0.1}, "what": "one periodic stack of amorphous Zr₀.₆Tm₀.₄O₁.₅₄N₀.₁₇ and Si(001), with two interfaces", "formula": "Tm16Zr24N8O76Si88", "method": "A stack is periodic, with two abrupt interfaces on Si(001), and has no native oxide, interlayer, hydrogen or fixed charge. The insulator has just enough extra anions to take the electrons of the faces' cut bonds. The insulator was melted and quenched between the faces by the learned potential PET-MAD, with every mass set to 25 u, under restraints that keep the channel whole, its back bonds free of anions, the anions apart and the film unpolarised. Then r²SCAN relaxed it for up to about eight steps at one k-point, with the channel's inner planes held, and lined up the two sides by the potentials at their atoms. The insulator's edges are medians over 6 cells of the glass alone, which PET-MAD quenched and r²SCAN relaxed. They are from PBE0 with 1/ε∞ of exact exchange, in one snapshot of PET-MAD's zero-point and 300 K vibrations. The channel's edges are HSE06's at r²SCAN's lattice, with the valence edge raised as spin–orbit coupling raises r²SCAN's. The code is our DFT code, but for the channel's lattice and spin–orbit shift and the glass's ε∞, which are VASP's.", "check_against_measurements": {"summary": "This method failed its check, against internal photoemission from one group on 12 channels and photoemission from seven groups on silicon. Between channels, a change in the insulator's conduction edge over the channel's valence edge was 0.68 eV off (root mean square), where 0.5 was allowed and predicting no change gives 0.70. A change of insulator was 0.69 eV off for electrons, against 0.64, and 0.87 for holes, against 0.92. Without silica, both were about twice as far off as predicting no change. Against internal photoemission, the conduction edges of insulators other than silica lay 0.5 eV too low on silicon, on average, and 0.5 eV too high on germanium. Barriers for holes were 0.7 eV too high on average, and Al₂O₃'s and HfO₂'s on silicon 0.9 to 2.3 eV too high. Nine of the alloy channels weren't compared, SiGe among them. The channel's gap, which the barrier for electrons subtracts, is unchecked, as are the density, the permittivity and the bonds.", "properties": {}}, "known_limit": "Where our DFT code holds a lanthanide's 4f shell in the core, it uses pslibrary's PAW files with an added f projector. That projector was set by agreement with VASP, so a repeat in VASP isn't wholly independent.", "caveats": ["The potential feels no long-range field, and it sets where the ions near the interface end up, and so the interface's dipole. Melting eight pairs again in r²SCAN moved their mean barriers by up to 0.7 eV, and the standard errors leave that out.", "A stack has a gap if r²SCAN gives it over 0.3 eV at its one k-point. The others are averaged in, and the mean is unsound if they are the majority.", "The learned potential treated Tm as Lu. DFT has Tm with its 4f shell in the core, so the edges leave out any 4f levels.", "By our own rule, a cell is partly crystallised if its cations' strongest Bragg peak is over half a perfect crystal's. Glassy ones have 0.15 to 0.4 of it, and some lie between.", "The hybrid's gaps of these glasses can miss those of real films by about 2 eV either way. Silica's is 9.9 eV against a measured 8.9 (Afanas'ev and Stesmans, 2000)."], "why_null": "On silicon, melts by this potential put the conduction edges of Al₂O₃, AlN and ZrO₂ 0.9 to 1.7 eV below those from internal photoemission, so such melts' barriers are left null where the cations are mostly Al or mostly Zr.", "against_photoemission": "This very pair wasn't compared. In the check's ZrO₂ on Si, the insulator's conduction edge over the channel's valence edge is 0.57 eV below the median of 3 series of measurements (whose values span 1.0 eV), and the barrier for holes is 0.30 eV above the median of 3 series of measurements (whose values span 0.6 eV). Nitrogen moves the valence edge, and this design may miss by another amount.", "this_stack": {"electron_barrier_ev": null, "hole_barrier_ev": null, "r2scan_gap_at_one_k_point_ev": 0.402}, "mean_of_all_stacks": {"electron_barrier_ev": null, "hole_barrier_ev": null, "percent_with_a_gap": 100.0}, "partly_crystallised": false, "strongest_bragg_peak_of_the_cations": 0.28, "mean_atom_of_the_channel_faces": {"bonds_to_insulator_anions": 1.875, "bonds_to_insulator_cations": 0.0, "bonds_along_the_face": 0.125, "share_with_under_four_bonds": 0.0}, "largest_force_left_ev_angstrom": 0.092, "quench_ps": 14.4, "structure_from_learned_potential": {"lattice_angstrom": [[10.88, 0.0, 0.0], [0.0, 10.88, 0.0], [0.0, 0.0, 29.709]], "sites_fractional": [["Si", 0.0269, 0.0273, 0.4603], ["Si", 0.2247, 0.2386, 0.4636], ["Si", 0.9666, 0.4793, 0.4596], ["Si", 0.2528, 0.7818, 0.4528], ["Si", 0.4544, 0.992, 0.459], ["Si", 0.7533, 0.2801, 0.4592], ["Si", 0.5252, 0.5623, 0.463], ["Si", 0.7066, 0.715, 0.461], ["Si", 0.1134, 0.3709, 0.4137], ["Si", 0.3615, 0.1351, 0.4108], ["Si", 0.1158, 0.8875, 0.4077], ["Si", 0.3715, 0.6329, 0.4122], ["Si", 0.6133, 0.3926, 0.4155], ["Si", 0.8718, 0.1323, 0.4162], ["Si", 0.6166, 0.8806, 0.4186], ["Si", 0.8611, 0.6244, 0.4133], ["Si", 0.9956, 0.2479, 0.3663], ["Si", 0.2499, 0.0035, 0.3641], ["Si", 0.994, 0.7478, 0.3672], ["Si", 0.2472, 0.4967, 0.3686], ["Si", 0.499, 0.2545, 0.3682], ["Si", 0.7489, 0.9996, 0.3703], ["Si", 0.5013, 0.7556, 0.3672], ["Si", 0.7453, 0.4988, 0.366], ["Si", 0.125, 0.125, 0.3204], ["Si", 0.375, 0.375, 0.3204], ["Si", 0.125, 0.625, 0.3204], ["Si", 0.375, 0.875, 0.3204], ["Si", 0.625, 0.125, 0.3204], ["Si", 0.875, 0.375, 0.3204], ["Si", 0.625, 0.625, 0.3204], ["Si", 0.875, 0.875, 0.3204], ["Si", 0.0, 0.0, 0.2746], ["Si", 0.25, 0.25, 0.2746], ["Si", 0.0, 0.5, 0.2746], ["Si", 0.25, 0.75, 0.2746], ["Si", 0.5, 0.0, 0.2746], ["Si", 0.75, 0.25, 0.2746], ["Si", 0.5, 0.5, 0.2746], ["Si", 0.75, 0.75, 0.2746], ["Si", 0.125, 0.375, 0.2289], ["Si", 0.375, 0.125, 0.2289], ["Si", 0.125, 0.875, 0.2289], ["Si", 0.375, 0.625, 0.2289], ["Si", 0.625, 0.375, 0.2289], ["Si", 0.875, 0.125, 0.2289], ["Si", 0.625, 0.875, 0.2289], ["Si", 0.875, 0.625, 0.2289], ["Si", 0.0, 0.25, 0.1831], ["Si", 0.25, 0.0, 0.1831], ["Si", 0.0, 0.75, 0.1831], ["Si", 0.25, 0.5, 0.1831], ["Si", 0.5, 0.25, 0.1831], ["Si", 0.75, 0.0, 0.1831], ["Si", 0.5, 0.75, 0.1831], ["Si", 0.75, 0.5, 0.1831], ["Si", 0.125, 0.125, 0.1373], ["Si", 0.375, 0.375, 0.1373], ["Si", 0.125, 0.625, 0.1373], ["Si", 0.375, 0.875, 0.1373], ["Si", 0.625, 0.125, 0.1373], ["Si", 0.875, 0.375, 0.1373], ["Si", 0.625, 0.625, 0.1373], ["Si", 0.875, 0.875, 0.1373], ["Si", 0.0002, 0.002, 0.0909], ["Si", 0.2597, 0.2415, 0.092], ["Si", 0.0051, 0.4952, 0.0895], ["Si", 0.2552, 0.7464, 0.0906], ["Si", 0.5036, 0.9957, 0.0883], ["Si", 0.7543, 0.2458, 0.0899], ["Si", 0.5019, 0.498, 0.0941], ["Si", 0.7571, 0.7417, 0.089], ["Si", 0.1424, 0.3698, 0.0472], ["Si", 0.381, 0.1229, 0.041], ["Si", 0.1266, 0.8722, 0.0471], ["Si", 0.3898, 0.6222, 0.0461], ["Si", 0.6177, 0.369, 0.0489], ["Si", 0.8882, 0.1331, 0.0408], ["Si", 0.6274, 0.8626, 0.0423], ["Si", 0.8807, 0.6096, 0.0396], ["Si", 0.0567, 0.2328, 0.9947], ["Si", 0.2387, 0.0036, 0.9997], ["Si", 0.9899, 0.7674, 0.9983], ["Si", 0.2776, 0.4872, 0.0023], ["Si", 0.4812, 0.2785, 0.996], ["Si", 0.7733, 0.979, 0.0028], ["Si", 0.5368, 0.7027, 0.9949], ["Si", 0.7354, 0.4799, 0.9993], ["O", 0.7806, 0.7493, 0.5076], ["Zr", 0.965, 0.2319, 0.6313], ["O", 0.5428, 0.2433, 0.9475], ["O", 0.7479, 0.4652, 0.6516], ["O", 0.0673, 0.3042, 0.9467], ["O", 0.6178, 0.9177, 0.5429], ["Tm", 0.7408, 0.0781, 0.5495], ["O", 0.7672, 0.4546, 0.7983], ["O", 0.5731, 0.4791, 0.8858], ["N", 0.7757, 0.3755, 0.9596], ["Tm", 0.7706, 0.4794, 0.8979], ["Zr", 0.9372, 0.3738, 0.8132], ["O", 0.9506, 0.5171, 0.882], ["O", 0.2974, 0.8958, 0.5712], ["O", 0.0295, 0.7156, 0.662], ["Tm", 0.1173, 0.472, 0.9101], ["Tm", 0.1293, 0.1619, 0.8909], ["O", 0.1714, 0.5528, 0.7218], ["Tm", 0.5683, 0.4803, 0.8048], ["O", 0.8017, 0.2479, 0.682], ["Zr", 0.534, 0.0739, 0.7144], ["N", 0.1445, 0.1115, 0.4838], ["O", 0.6317, 0.1266, 0.8767], ["O", 0.362, 0.8754, 0.4688], ["O", 0.8916, 0.076, 0.7991], ["O", 0.0311, 0.5428, 0.5029], ["O", 0.2565, 0.607, 0.5762], ["O", 0.8775, 0.8717, 0.9877], ["O", 0.1683, 0.2055, 0.6705], ["O", 0.8125, 0.9357, 0.5927], ["Zr", 0.6972, 0.7727, 0.5782], ["O", 0.0094, 0.4135, 0.6546], ["O", 0.0735, 0.0271, 0.7421], ["O", 0.3444, 0.1689, 0.8865], ["O", 0.2945, 0.4485, 0.8752], ["O", 0.6936, 0.105, 0.751], ["O", 0.1022, 0.9392, 0.887], ["Zr", 0.1418, 0.3672, 0.7065], ["O", 0.3574, 0.863, 0.8659], ["Tm", 0.2358, 0.5301, 0.5115], ["Tm", 0.4553, 0.2515, 0.5337], ["O", 0.4098, 0.0228, 0.6517], ["N", 0.2922, 0.3335, 0.5004], ["O", 0.6331, 0.6082, 0.574], ["Tm", 0.4786, 0.819, 0.7901], ["O", 0.0375, 0.775, 0.9454], ["Zr", 0.2236, 0.8079, 0.9062], ["O", 0.7688, 0.6781, 0.8892], ["O", 0.5265, 0.7084, 0.727], ["O", 0.6059, 0.8892, 0.872], ["Zr", 0.4479, 0.8151, 0.6754], ["Zr", 0.756, 0.2046, 0.9206], ["O", 0.2063, 0.5653, 0.9646], ["Tm", 0.9803, 0.7576, 0.5264], ["Zr", 0.5926, 0.7133, 0.8887], ["Zr", 0.9227, 0.929, 0.9152], ["O", 0.479, 0.0332, 0.8124], ["O", 0.1559, 0.6638, 0.8708], ["Tm", 0.3663, 0.2318, 0.6423], ["O", 0.4757, 0.3629, 0.5959], ["Tm", 0.712, 0.0117, 0.8179], ["O", 0.0959, 0.33, 0.8528], ["N", 0.032, 0.5396, 0.7957], ["Tm", 0.2353, 0.0199, 0.7007], ["Zr", 0.7719, 0.4217, 0.7227], ["O", 0.8213, 0.2286, 0.5898], ["Tm", 0.6636, 0.2959, 0.6267], ["Zr", 0.0415, 0.9736, 0.8045], ["Zr", 0.8811, 0.122, 0.7286], ["Zr", 0.9245, 0.8847, 0.6408], ["Zr", 0.1621, 0.0344, 0.5535], ["N", 0.5846, 0.4444, 0.7313], ["O", 0.3743, 0.3824, 0.9776], ["O", 0.2894, 0.9271, 0.9568], ["O", 0.5818, 0.1384, 0.5839], ["O", 0.8688, 0.8913, 0.7132], ["O", 0.9737, 0.9515, 0.5037], ["O", 0.8614, 0.3785, 0.475], ["O", 0.0673, 0.1588, 0.5831], ["O", 0.8134, 0.3021, 0.8687], ["O", 0.2542, 0.8373, 0.6678], ["Tm", 0.33, 0.1882, 0.799], ["O", 0.7676, 0.7489, 0.6483], ["O", 0.4652, 0.3187, 0.826], ["O", 0.4497, 0.5408, 0.5104], ["O", 0.6114, 0.915, 0.6894], ["O", 0.1383, 0.107, 0.979], ["O", 0.3924, 0.9154, 0.7347], ["O", 0.4139, 0.6307, 0.6554], ["O", 0.4604, 0.0633, 0.5067], ["O", 0.6706, 0.8512, 0.7801], ["O", 0.6434, 0.5976, 0.9807], ["O", 0.5455, 0.2156, 0.6738], ["Zr", 0.0291, 0.6629, 0.7353], ["O", 0.177, 0.7303, 0.4958], ["Zr", 0.4413, 0.3469, 0.891], ["O", 0.4816, 0.7377, 0.9457], ["Zr", 0.2151, 0.4878, 0.8085], ["N", 0.0644, 0.8764, 0.587], ["O", 0.6773, 0.222, 0.5009], ["O", 0.9335, 0.1094, 0.9088], ["O", 0.9521, 0.0657, 0.663], ["O", 0.3204, 0.3934, 0.682], ["Zr", 0.8839, 0.5862, 0.6425], ["Tm", 0.9659, 0.6817, 0.8455], ["Tm", 0.4571, 0.5593, 0.5891], ["O", 0.5358, 0.6649, 0.8295], ["O", 0.3637, 0.1489, 0.7315], ["O", 0.3713, 0.5522, 0.7796], ["O", 0.8934, 0.6752, 0.5829], ["N", 0.8523, 0.6062, 0.7182], ["N", 0.9465, 0.3008, 0.7491], ["Zr", 0.466, 0.9823, 0.5793], ["O", 0.0439, 0.7897, 0.7868], ["O", 0.1732, 0.0903, 0.8245], ["Zr", 0.7267, 0.7802, 0.7187], ["O", 0.7469, 0.021, 0.9509], ["Zr", 0.4696, 0.0221, 0.8779], ["Zr", 0.4258, 0.5262, 0.7134], ["Zr", 0.1996, 0.767, 0.6095], ["O", 0.8836, 0.8833, 0.854], ["O", 0.5194, 0.8181, 0.6106], ["O", 0.3267, 0.1383, 0.5749], ["O", 0.2193, 0.3373, 0.7711]]}, "structure_after_r2scan": {"lattice_angstrom": [[10.88, 0.0, 0.0], [0.0, 10.88, 0.0], [0.0, 0.0, 29.709]], "sites_fractional": [["Si", 0.0318, 0.022, 0.4611], ["Si", 0.2252, 0.2362, 0.466], ["Si", 0.9664, 0.476, 0.4605], ["Si", 0.2543, 0.7783, 0.4523], ["Si", 0.454, 0.9898, 0.4604], ["Si", 0.7545, 0.2766, 0.4593], ["Si", 0.5256, 0.5609, 0.4643], ["Si", 0.7075, 0.7133, 0.4621], ["Si", 0.1166, 0.3711, 0.4127], ["Si", 0.364, 0.1337, 0.41], ["Si", 0.117, 0.8846, 0.4074], ["Si", 0.3748, 0.6315, 0.4121], ["Si", 0.6136, 0.3917, 0.4167], ["Si", 0.873, 0.1276, 0.4175], ["Si", 0.618, 0.8785, 0.4178], ["Si", 0.862, 0.6235, 0.4129], ["Si", 0.9957, 0.2455, 0.3673], ["Si", 0.2497, 0.0026, 0.3645], ["Si", 0.9944, 0.7469, 0.3671], ["Si", 0.2491, 0.498, 0.3685], ["Si", 0.5003, 0.2558, 0.3685], ["Si", 0.7492, 0.9995, 0.3702], ["Si", 0.5013, 0.7553, 0.367], ["Si", 0.7447, 0.4973, 0.3664], ["Si", 0.125, 0.125, 0.3204], ["Si", 0.375, 0.375, 0.3204], ["Si", 0.125, 0.625, 0.3204], ["Si", 0.375, 0.875, 0.3204], ["Si", 0.625, 0.125, 0.3204], ["Si", 0.875, 0.375, 0.3204], ["Si", 0.625, 0.625, 0.3204], ["Si", 0.875, 0.875, 0.3204], ["Si", 0.0, 0.0, 0.2746], ["Si", 0.25, 0.25, 0.2746], ["Si", 0.0, 0.5, 0.2746], ["Si", 0.25, 0.75, 0.2746], ["Si", 0.5, 0.0, 0.2746], ["Si", 0.75, 0.25, 0.2746], ["Si", 0.5, 0.5, 0.2746], ["Si", 0.75, 0.75, 0.2746], ["Si", 0.125, 0.375, 0.2289], ["Si", 0.375, 0.125, 0.2289], ["Si", 0.125, 0.875, 0.2289], ["Si", 0.375, 0.625, 0.2289], ["Si", 0.625, 0.375, 0.2289], ["Si", 0.875, 0.125, 0.2289], ["Si", 0.625, 0.875, 0.2289], ["Si", 0.875, 0.625, 0.2289], ["Si", 0.0, 0.25, 0.1831], ["Si", 0.25, 0.0, 0.1831], ["Si", 0.0, 0.75, 0.1831], ["Si", 0.25, 0.5, 0.1831], ["Si", 0.5, 0.25, 0.1831], ["Si", 0.75, 0.0, 0.1831], ["Si", 0.5, 0.75, 0.1831], ["Si", 0.75, 0.5, 0.1831], ["Si", 0.125, 0.125, 0.1373], ["Si", 0.375, 0.375, 0.1373], ["Si", 0.125, 0.625, 0.1373], ["Si", 0.375, 0.875, 0.1373], ["Si", 0.625, 0.125, 0.1373], ["Si", 0.875, 0.375, 0.1373], ["Si", 0.625, 0.625, 0.1373], ["Si", 0.875, 0.875, 0.1373], ["Si", 0.9997, 0.0025, 0.0911], ["Si", 0.2593, 0.2417, 0.0922], ["Si", 0.0051, 0.4962, 0.0902], ["Si", 0.2556, 0.7466, 0.091], ["Si", 0.5029, 0.9959, 0.0887], ["Si", 0.7541, 0.246, 0.0907], ["Si", 0.5006, 0.4987, 0.0947], ["Si", 0.7574, 0.7427, 0.0894], ["Si", 0.1404, 0.3704, 0.0481], ["Si", 0.381, 0.1238, 0.0409], ["Si", 0.1272, 0.873, 0.0479], ["Si", 0.3893, 0.6234, 0.0463], ["Si", 0.6165, 0.3686, 0.0505], ["Si", 0.8875, 0.1359, 0.0409], ["Si", 0.6267, 0.8634, 0.0429], ["Si", 0.882, 0.6123, 0.0402], ["Si", 0.0556, 0.236, 0.9948], ["Si", 0.2358, 0.0057, 0.0005], ["Si", 0.99, 0.7721, 0.999], ["Si", 0.2762, 0.4866, 0.0037], ["Si", 0.4819, 0.2811, 0.9963], ["Si", 0.7719, 0.9817, 0.0045], ["Si", 0.5387, 0.7033, 0.9958], ["Si", 0.7358, 0.4804, 0.0028], ["O", 0.783, 0.7507, 0.5074], ["Zr", 0.9687, 0.2223, 0.6326], ["O", 0.544, 0.2491, 0.9476], ["O", 0.7443, 0.4662, 0.6505], ["O", 0.0731, 0.3091, 0.9474], ["O", 0.6178, 0.9163, 0.5435], ["Tm", 0.7438, 0.0735, 0.5499], ["O", 0.7598, 0.458, 0.7971], ["O", 0.5675, 0.4902, 0.887], ["N", 0.7765, 0.376, 0.9632], ["Tm", 0.7651, 0.4883, 0.9024], ["Zr", 0.9291, 0.3836, 0.8152], ["O", 0.9442, 0.5234, 0.8837], ["O", 0.3013, 0.8874, 0.5745], ["O", 0.0364, 0.7041, 0.6602], ["Tm", 0.1163, 0.4797, 0.9092], ["Tm", 0.1299, 0.1697, 0.891], ["O", 0.1643, 0.56, 0.7265], ["Tm", 0.563, 0.4847, 0.8048], ["O", 0.8082, 0.2509, 0.6817], ["Zr", 0.5389, 0.0768, 0.7171], ["N", 0.1465, 0.1101, 0.4833], ["O", 0.6357, 0.1231, 0.8779], ["O", 0.3587, 0.8763, 0.469], ["O", 0.8962, 0.0884, 0.8022], ["O", 0.0298, 0.5398, 0.5035], ["O", 0.2547, 0.6006, 0.5767], ["O", 0.8776, 0.8761, 0.9901], ["O", 0.1635, 0.2093, 0.6717], ["O", 0.8227, 0.9292, 0.5905], ["Zr", 0.6974, 0.7723, 0.5796], ["O", 0.0081, 0.4119, 0.6528], ["O", 0.0702, 0.0356, 0.744], ["O", 0.3433, 0.177, 0.888], ["O", 0.2913, 0.4542, 0.8732], ["O", 0.7007, 0.1108, 0.7522], ["O", 0.0982, 0.9504, 0.8871], ["Zr", 0.1408, 0.378, 0.705], ["O", 0.3546, 0.8725, 0.8651], ["Tm", 0.2361, 0.5287, 0.512], ["Tm", 0.4569, 0.2494, 0.5362], ["O", 0.4128, 0.0227, 0.6529], ["N", 0.2936, 0.3316, 0.501], ["O", 0.6282, 0.6112, 0.5714], ["Tm", 0.4845, 0.8298, 0.7913], ["O", 0.035, 0.7818, 0.9459], ["Zr", 0.2208, 0.8185, 0.9052], ["O", 0.7629, 0.6875, 0.8904], ["O", 0.524, 0.7143, 0.7264], ["O", 0.5963, 0.8904, 0.8665], ["Zr", 0.4469, 0.8253, 0.6764], ["Zr", 0.7543, 0.2094, 0.9225], ["O", 0.2039, 0.5634, 0.9662], ["Tm", 0.9822, 0.7485, 0.5282], ["Zr", 0.5869, 0.7177, 0.8878], ["Zr", 0.9198, 0.9389, 0.9174], ["O", 0.4808, 0.0462, 0.81], ["O", 0.1503, 0.6709, 0.8733], ["Tm", 0.3688, 0.2331, 0.6455], ["O", 0.4775, 0.3623, 0.5977], ["Tm", 0.7181, 0.0142, 0.8192], ["O", 0.088, 0.3362, 0.8529], ["N", 0.0212, 0.5513, 0.7972], ["Tm", 0.233, 0.0253, 0.7027], ["Zr", 0.7668, 0.4234, 0.723], ["O", 0.8269, 0.2216, 0.5903], ["Tm", 0.6689, 0.2922, 0.6271], ["Zr", 0.0433, 0.9805, 0.8069], ["Zr", 0.888, 0.1368, 0.7326], ["Zr", 0.9293, 0.878, 0.6413], ["Zr", 0.1631, 0.0178, 0.5548], ["N", 0.5789, 0.4519, 0.7301], ["O", 0.3746, 0.3845, 0.9788], ["O", 0.2856, 0.9286, 0.9578], ["O", 0.585, 0.137, 0.5841], ["O", 0.8958, 0.8493, 0.7157], ["O", 0.9903, 0.9439, 0.5055], ["O", 0.8634, 0.3742, 0.4752], ["O", 0.0702, 0.14, 0.5853], ["O", 0.8041, 0.3125, 0.8713], ["O", 0.2503, 0.8448, 0.6706], ["Tm", 0.3296, 0.1995, 0.7975], ["O", 0.772, 0.7506, 0.648], ["O", 0.4671, 0.3215, 0.8277], ["O", 0.447, 0.54, 0.5109], ["O", 0.6179, 0.9197, 0.6916], ["O", 0.1354, 0.1087, 0.98], ["O", 0.3955, 0.9252, 0.7355], ["O", 0.3995, 0.6443, 0.6543], ["O", 0.4602, 0.0622, 0.5072], ["O", 0.6781, 0.8551, 0.7788], ["O", 0.6446, 0.5967, 0.9826], ["O", 0.5509, 0.2147, 0.6749], ["Zr", 0.0165, 0.6774, 0.7364], ["O", 0.1793, 0.7236, 0.4947], ["Zr", 0.4363, 0.3562, 0.8918], ["O", 0.485, 0.7419, 0.9469], ["Zr", 0.205, 0.4989, 0.8049], ["N", 0.0687, 0.8628, 0.5885], ["O", 0.6791, 0.2193, 0.5011], ["O", 0.9317, 0.1193, 0.9115], ["O", 0.9471, 0.0572, 0.6662], ["O", 0.316, 0.403, 0.6809], ["Zr", 0.8868, 0.578, 0.6424], ["Tm", 0.9602, 0.6908, 0.8485], ["Tm", 0.4555, 0.5587, 0.5904], ["O", 0.5334, 0.6696, 0.828], ["O", 0.3644, 0.159, 0.7293], ["O", 0.3693, 0.5545, 0.7789], ["O", 0.8903, 0.664, 0.5826], ["N", 0.8487, 0.6014, 0.7175], ["N", 0.9432, 0.3119, 0.7507], ["Zr", 0.4668, 0.9812, 0.5814], ["O", 0.046, 0.7982, 0.7908], ["O", 0.1786, 0.0969, 0.8245], ["Zr", 0.7279, 0.7762, 0.7184], ["O", 0.7448, 0.0224, 0.9523], ["Zr", 0.4693, 0.0328, 0.8757], ["Zr", 0.4226, 0.5374, 0.7134], ["Zr", 0.2009, 0.7543, 0.6153], ["O", 0.8778, 0.8951, 0.8561], ["O", 0.5291, 0.8225, 0.6136], ["O", 0.33, 0.135, 0.5767], ["O", 0.2126, 0.344, 0.7702]]}, "definitions": "The barrier for holes is the channel's valence edge less the insulator's, and that for electrons is the insulator's conduction edge less the channel's. By our own rule, the glass's valence edge passes over one filled level for every 20 anions, which in oxides usually puts it 0.2 to 0.7 eV under the highest, and with nitrogen can put it further. Its conduction edge passes over up to as many empty levels that are spread over fewer than ten atoms.", "run_times": ["r²SCAN and HSE06 on the channel's crystal in our DFT code (8 atoms): 26 s on 16 vCPUs (Intel Xeon).", "melt, quench and vibrations of the glass with PET-MAD, 6 runs (95 atoms): 1,301 to 2,140 s each on 4 vCPUs (AMD EPYC, Intel Xeon).", "r²SCAN relaxation of the glass in our DFT code, 6 runs (95 atoms): 173 to 397 s each on 16 vCPUs (AMD EPYC, Intel Xeon).", "levels of the glass in our DFT code, once with HSE06 and twice with dielectric-dependent PBE0, 6 runs (95 atoms): 188 to 353 s each on 16 vCPUs (AMD EPYC, Intel Xeon).", "melt and quench of the insulator on the channel with PET-MAD, 10 runs (212 atoms): 607 to 1,398 s each on 16 vCPUs (AMD EPYC, Intel Xeon).", "r²SCAN relaxation of the stack in our DFT code, 10 runs (212 atoms): 144 to 315 s each on 16 vCPUs (AMD EPYC, Intel Xeon)."]}